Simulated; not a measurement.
{"material": "amorphous SiO₂/largely crystalline HfO₂ with an oxide layer of 75% Ge and 25% Ce", "family": "dipole layers between amorphous silica and largely crystalline hafnia", "design": {"dopant": "Ge", "codopant": "Ce", "share": 25}, "added_cations_1e14_per_cm2": {"Ce": 1.81, "Ge": 5.44}, "method": "Learned potentials made this structure. NEP89 quenched the two films, and PET-MAD relaxed them, and then, with every mass set to 25 u, melted the middle of the stack at 5000 K, held it at 3200 K for 4.5 ps, cooled it to 1400 K in 9 ps and then to 100 K, and relaxed it. r²SCAN at 500 eV (PAW, Γ point, dipole correction) then relaxed it for up to 12 steps, towards 0.12 eV/Å. Atoms tagged 0 stayed where the potentials put them, and those tagged 2 moved as one body. The undoped stacks' and crystalline oxides' values were calculated beforehand in the DFT code, with the same PAW files. A threshold shift is the vacuum step of a blank, which is the same stack with a layer of HfO₂, less this stack's.", "check_against_measurements": "This method missed its check: for six elements, differences between mean shifts were 0.32 V off, where 0.25 was allowed and predicting no change gives 0.44. That supports a large change's direction, and not its size. The other quantities are unchecked. No measured shift was compared for Ce. No measured shift was compared for Ge.", "limits": "There is no silicon channel, gate metal or fixed charge, and the layer was put at the interface by hand. The potentials have no explicit long-range electrostatics. PET-MAD's energies favour large dipoles more than r²SCAN's do, so it probably exaggerates differences between layers. The slab's free faces can set its gap. The melt's height is fixed by an assumed volume for each oxide, which the added thickness mostly repeats.", "note": "This is one small glass. Its step scatters from glass to glass by 0.6 to 1.2 V, depending on the layer, so only the mean of many is a prediction. A state's shares are as the DFT code divides it among the atoms, and another division would give other shares.", "zero_of_the_shifts": "The blank only adds HfO₂ to HfO₂, which should shift nothing, yet its vacuum step lies 0.26 ± 0.05 V from that of the stack with no layer, for an unknown cause. So the zero of these shifts is unsure by about that much, and those from the blank were mostly more negative than the measured ones.", "threshold_shift_of_all_cells_V": {"mean": -0.281, "standard_error": 0.07, "cells": 121, "mean_from_the_stack_with_no_layer": -0.006}, "r2SCAN": {"vacuum_step_hafnia_less_silica_eV": -2.809, "slab_gap_eV": 2.27, "highest_filled_state_shares": {"O": 0.86, "Si": 0.01, "Hf": 0.02, "Ge": 0.0, "Ce": 0.1}, "lowest_empty_state_shares": {"O": 0.03, "Si": 0.0, "Hf": 0.0, "Ge": 0.0, "Ce": 0.96}, "threshold_shift_V": 1.134, "largest_force_left_eV_per_angstrom": 0.356, "dopants": {"Ce": {"effective_coordination_number": 4.42, "oxygen_bond_angstrom": 2.189, "share_of_its_oxygens_on_Si": 0.33, "share_of_its_oxygens_on_Hf": 0.67}, "Ge": {"effective_coordination_number": 4.02, "oxygen_bond_angstrom": 1.756, "share_of_its_oxygens_on_Si": 0.33, "share_of_its_oxygens_on_Hf": 0.62}}, "Si_O_Si_bridges": 40, "oxygens_on_one_Si": 16, "O_O_bonds": 0}, "structure_from_the_learned_potentials": {"cell_angstrom": [10.5, 10.5, 30.0], "elements": "O O O Si O O O Si Si Si O O O O Si O O O O O O O O O O Si Si O O O Si Si O Si O O Si O O O Si Si Si O Si O O Si O O O O O O O O Si O Si O O Si Si O Si O Si Si O Si O O O Hf O O Hf O O Hf O O O Hf O O Hf Hf Hf O O Hf Hf O O O Hf Hf O O O O O O O Hf O Hf Hf Hf O O O O O O O Hf O O Hf O O Hf O Hf O O O Hf Hf O Hf O O O O O O O O Hf Hf O O Ge O Ce O Ge O O Ge Ce Ge O O O Ge O O O O O O Ge O O", "tags": "100111011010110110000010100110101110001000001010011100100010110000110111221221111112122221112211212222122111121212221111221121111111212112222121111111111111111111111111", "positions_angstrom": [[9.144, 8.519, 13.819], [8.244, 7.063, 5.484], [1.873, 1.411, 7.303], [3.142, 4.135, 12.35], [4.045, 4.032, 16.04], [2.294, 6.366, 10.516], [1.326, 9.439, 7.572], [7.169, 6.022, 11.187], [9.691, 2.641, 9.945], [7.905, 9.722, 8.779], [6.844, 9.188, 12.6], [9.821, 8.393, 6.762], [5.993, 7.176, 11.203], [1.89, 3.221, 12.804], [4.308, 3.884, 6.692], [2.742, 0.64, 12.078], [5.899, 3.096, 10.047], [9.495, 9.501, 9.109], [7.973, 9.884, 5.568], [5.726, 4.216, 5.969], [7.394, 2.097, 5.836], [3.8, 10.243, 7.797], [9.216, 0.362, 16.066], [7.485, 3.846, 7.885], [7.358, 5.852, 9.593], [7.238, 3.66, 6.272], [0.405, 1.994, 7.052], [0.356, 2.055, 10.919], [8.27, 2.268, 10.675], [1.698, 5.361, 8.039], [6.752, 3.292, 16.627], [2.68, 9.256, 8.42], [3.472, 3.948, 10.781], [3.1, 9.68, 11.409], [0.579, 0.782, 13.671], [7.784, 0.582, 7.898], [1.443, 4.853, 6.508], [3.001, 4.612, 5.998], [5.791, 2.488, 17.675], [8.394, 4.509, 5.494], [8.338, 4.94, 8.743], [3.43, 1.327, 7.693], [1.965, 6.646, 8.978], [0.536, 7.417, 9.035], [6.122, 8.811, 11.236], [4.382, 4.26, 8.296], [9.469, 4.25, 9.713], [0.031, 8.687, 8.165], [7.431, 8.528, 7.741], [2.362, 9.652, 9.964], [6.513, 4.919, 16.681], [4.681, 9.53, 11.18], [0.649, 3.451, 6.416], [0.347, 5.81, 5.705], [6.987, 9.54, 10.066], [4.195, 2.248, 6.605], [9.213, 5.822, 6.02], [9.158, 5.789, 7.647], [6.892, 2.925, 11.306], [9.852, 1.128, 6.172], [4.408, 3.705, 13.238], [9.538, 2.617, 18.103], [8.248, 0.815, 6.345], [3.086, 7.684, 8.359], [8.273, 8.459, 6.325], [10.147, 2.132, 8.448], [2.08, 6.874, 12.043], [4.391, 3.325, 9.611], [3.798, 1.894, 9.165], [7.889, 9.546, 13.732], [2.631, 8.381, 12.27], [6.234, 1.915, 12.359], [9.242, 1.036, 22.24], [5.318, 9.873, 22.941], [4.369, 6.904, 19.369], [4.044, 2.73, 24.139], [5.518, 6.193, 22.628], [6.494, 8.166, 17.213], [7.593, 6.475, 19.028], [2.5, 4.309, 20.432], [1.542, 4.619, 15.751], [9.915, 5.88, 17.295], [7.053, 9.468, 15.153], [2.938, 7.756, 23.885], [1.347, 10.006, 20.431], [1.15, 4.406, 22.446], [5.412, 2.66, 22.598], [7.872, 0.993, 23.777], [0.48, 6.402, 22.428], [2.094, 6.293, 21.106], [4.583, 10.156, 14.356], [2.955, 0.89, 20.326], [2.698, 4.409, 23.748], [3.499, 9.711, 24.334], [9.035, 3.896, 21.958], [7.35, 6.648, 21.597], [0.079, 2.604, 22.705], [0.245, 9.769, 18.713], [6.117, 8.142, 23.43], [6.966, 5.981, 24.126], [3.904, 4.313, 22.103], [6.432, 4.379, 22.221], [5.454, 7.201, 14.153], [8.832, 9.514, 23.739], [1.243, 8.351, 22.976], [8.273, 7.947, 20.168], [9.828, 6.139, 20.269], [5.792, 6.385, 18.018], [7.999, 4.672, 20.237], [8.093, 7.615, 23.3], [1.233, 10.066, 17.074], [9.24, 2.663, 24.258], [0.361, 2.87, 17.215], [1.567, 2.739, 24.311], [1.668, 6.165, 24.189], [1.222, 0.747, 22.77], [6.957, 9.278, 20.978], [5.158, 8.578, 15.629], [9.515, 1.144, 18.812], [3.987, 9.599, 16.941], [10.329, 9.843, 22.177], [3.971, 7.783, 22.227], [1.688, 2.525, 20.882], [7.707, 0.648, 20.207], [6.255, 0.05, 24.516], [2.456, 3.416, 17.048], [9.34, 9.806, 20.393], [2.75, 1.335, 18.407], [8.328, 3.029, 17.034], [3.0, 7.944, 20.165], [10.126, 4.508, 15.769], [9.557, 7.909, 21.889], [8.004, 4.307, 23.624], [3.685, 3.832, 18.832], [6.535, 0.932, 22.212], [1.176, 7.775, 18.965], [9.319, 5.754, 14.453], [6.765, 2.746, 24.107], [9.396, 6.039, 23.636], [3.921, 0.934, 22.263], [4.123, 6.021, 24.147], [7.894, 9.692, 17.039], [2.797, 1.13, 23.909], [3.947, 9.677, 20.278], [9.132, 8.637, 18.218], [2.795, 0.322, 16.902], [8.468, 6.709, 11.832], [4.906, 5.364, 14.821], [6.4, 2.74, 15.164], [5.398, 3.137, 19.232], [2.936, 5.704, 12.828], [0.58, 6.839, 12.552], [1.28, 1.651, 12.348], [4.894, 1.6, 14.022], [9.484, 6.912, 13.219], [4.463, 6.792, 16.482], [7.164, 2.63, 20.118], [6.036, 4.752, 19.471], [9.604, 1.232, 14.577], [8.39, 0.554, 13.502], [1.515, 4.912, 18.79], [7.017, 0.164, 18.476], [4.666, 2.219, 20.526], [9.398, 3.758, 19.23], [6.993, 4.522, 11.844], [0.289, 6.171, 18.733], [9.627, 2.938, 14.599], [2.911, 1.709, 15.845]]}, "structure_after_r2SCAN": {"cell_angstrom": [10.5, 10.5, 30.0], "elements": "O O O Si O O O Si Si Si O O O O Si O O O O O O O O O O Si Si O O O Si Si O Si O O Si O O O Si Si Si O Si O O Si O O O O O O O O Si O Si O O Si Si O Si O Si Si O Si O O O Hf O O Hf O O Hf O O O Hf O O Hf Hf Hf O O Hf Hf O O O Hf Hf O O O O O O O Hf O Hf Hf Hf O O O O O O O Hf O O Hf O O Hf O Hf O O O Hf Hf O Hf O O O O O O O O Hf Hf O O Ge O Ce O Ge O O Ge Ce Ge O O O Ge O O O O O O Ge O O", "tags": "100111011010110110000010100110101110001000001010011100100010110000110111221221111112122221112211212222122111121212221111221121111111212112222121111111111111111111111111", "positions_angstrom": [[9.416, 8.695, 13.702], [8.244, 7.063, 5.484], [1.873, 1.411, 7.303], [3.322, 4.195, 12.399], [4.69, 3.959, 16.14], [2.412, 6.34, 10.476], [1.326, 9.439, 7.572], [7.236, 6.055, 11.246], [9.74, 2.66, 9.949], [7.905, 9.722, 8.779], [7.012, 9.317, 12.686], [9.821, 8.393, 6.762], [6.11, 7.256, 11.317], [2.068, 3.261, 12.796], [4.308, 3.884, 6.692], [2.81, 0.661, 12.038], [5.978, 2.977, 10.002], [9.495, 9.501, 9.109], [7.973, 9.884, 5.568], [5.726, 4.216, 5.969], [7.394, 2.097, 5.836], [3.8, 10.243, 7.797], [9.538, 0.618, 16.157], [7.485, 3.846, 7.885], [7.469, 5.932, 9.648], [7.238, 3.66, 6.272], [0.405, 1.994, 7.052], [0.451, 2.148, 10.918], [8.344, 2.267, 10.717], [1.698, 5.361, 8.039], [7.389, 3.59, 16.666], [2.68, 9.256, 8.42], [3.71, 3.979, 10.856], [3.198, 9.718, 11.404], [0.721, 0.92, 13.683], [7.784, 0.582, 7.898], [1.443, 4.853, 6.508], [3.001, 4.612, 5.998], [6.513, 2.718, 17.749], [8.394, 4.509, 5.494], [8.338, 4.94, 8.743], [3.43, 1.327, 7.693], [1.965, 6.646, 8.978], [0.536, 7.417, 9.035], [6.236, 8.894, 11.347], [4.382, 4.26, 8.296], [9.477, 4.256, 9.706], [0.031, 8.687, 8.165], [7.431, 8.528, 7.741], [2.439, 9.648, 9.974], [7.012, 5.163, 16.707], [4.794, 9.608, 11.283], [0.649, 3.451, 6.416], [0.347, 5.81, 5.705], [7.052, 9.555, 10.112], [4.195, 2.248, 6.605], [9.213, 5.822, 6.02], [9.158, 5.789, 7.647], [6.95, 2.937, 11.295], [9.852, 1.128, 6.172], [4.528, 3.946, 13.439], [10.144, 2.924, 18.22], [8.248, 0.815, 6.345], [3.086, 7.684, 8.359], [8.273, 8.459, 6.325], [10.147, 2.132, 8.448], [2.169, 6.923, 11.959], [4.471, 3.298, 9.6], [3.798, 1.894, 9.165], [8.132, 9.7, 13.755], [2.743, 8.4, 12.25], [6.31, 2.052, 12.46], [9.901, 1.32, 22.33], [5.977, 10.157, 23.031], [5.039, 7.054, 19.604], [4.703, 3.014, 24.229], [6.176, 6.477, 22.719], [6.932, 8.36, 17.373], [8.199, 6.718, 19.135], [3.178, 4.603, 20.529], [2.259, 4.861, 15.85], [10.612, 6.124, 17.356], [7.473, 9.472, 15.254], [3.597, 8.04, 23.975], [1.947, 10.32, 20.513], [1.809, 4.69, 22.536], [6.07, 2.944, 22.688], [8.53, 1.277, 23.867], [1.139, 6.686, 22.518], [2.745, 6.587, 21.214], [5.028, 10.541, 14.871], [3.593, 1.151, 20.406], [3.356, 4.693, 23.838], [4.158, 9.994, 24.424], [9.698, 4.184, 22.061], [8.019, 6.898, 21.7], [0.738, 2.888, 22.796], [0.804, 10.012, 18.815], [6.776, 8.425, 23.52], [7.625, 6.265, 24.216], [4.563, 4.597, 22.193], [7.091, 4.663, 22.312], [5.132, 7.558, 14.325], [9.491, 9.798, 23.829], [1.902, 8.635, 23.066], [8.883, 8.197, 20.266], [10.463, 6.438, 20.344], [6.373, 6.537, 18.084], [8.639, 4.941, 20.337], [8.752, 7.899, 23.39], [1.602, 10.381, 17.104], [9.899, 2.947, 24.348], [0.978, 3.143, 17.333], [2.226, 3.023, 24.401], [2.327, 6.448, 24.28], [1.881, 1.031, 22.86], [7.596, 9.522, 21.161], [5.51, 8.811, 15.823], [10.078, 1.44, 18.905], [4.26, 9.628, 17.242], [10.988, 10.127, 22.267], [4.63, 8.067, 22.317], [2.381, 2.816, 20.986], [8.333, 0.907, 20.292], [6.914, 0.334, 24.606], [3.087, 3.53, 17.213], [9.949, 10.07, 20.493], [3.316, 1.543, 18.474], [8.985, 3.488, 17.166], [3.676, 8.197, 20.226], [10.735, 4.721, 15.854], [10.217, 8.195, 21.981], [8.663, 4.591, 23.714], [4.332, 4.022, 18.919], [7.194, 1.216, 22.302], [1.8, 8.053, 19.054], [9.955, 6.01, 14.587], [7.424, 3.03, 24.197], [10.055, 6.323, 23.726], [4.58, 1.218, 22.353], [4.782, 6.305, 24.238], [8.363, 9.838, 17.129], [3.456, 1.413, 23.999], [4.579, 9.941, 20.412], [9.688, 8.892, 18.317], [3.234, 0.475, 16.968], [8.472, 6.618, 12.099], [4.433, 5.736, 15.019], [7.227, 2.816, 15.282], [6.079, 3.347, 19.298], [2.949, 5.766, 12.833], [0.619, 6.929, 12.272], [1.419, 1.712, 12.312], [5.391, 2.028, 14.397], [9.698, 7.036, 13.236], [4.838, 6.95, 16.799], [7.827, 2.894, 20.224], [6.679, 4.968, 19.565], [9.83, 1.461, 14.638], [8.562, 0.75, 13.622], [2.181, 5.194, 18.912], [7.583, 0.328, 18.629], [5.341, 2.442, 20.595], [10.081, 4.039, 19.38], [6.995, 4.531, 11.778], [0.94, 6.438, 18.817], [10.116, 3.15, 14.753], [3.294, 1.877, 15.941]]}, "run_times": ["melt and quench of 2 cells with the learned potential PET-MAD, 64 runs (168 atoms): 2,099 to 6,248 s each on 4 vCPUs (AMD EPYC, Intel Xeon).", "r²SCAN relaxation, 127 runs (168 atoms): 336 to 10,335 s each on 16 vCPUs (AMD EPYC, Intel Xeon).", "HSE06 single point, 4 runs (168 atoms): 605 to 1,280 s each on 16 vCPUs (AMD EPYC, Intel Xeon)."]}